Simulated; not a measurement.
{"formula": "NiOsF6", "space_group": "R-3", "property": "magnetic ground state among collinear orders", "method": {"name": "r²SCAN+U (U = 2.4 eV on Ni)", "program": "dft", "known_error": "On oxides and halides with a U in our tests, it told rightly whether a magnet has a net moment or is an antiferromagnet in 158 of 184, missed measured ordered moments by 0.3 μB on average, and gave an order to 10 of 11 that really have none. Its competing phases and elements may have used any of our builds. Put on one zero, their energies agreed within 0.13 meV per atom in nine of ten, but about one magnetic run in fifty ended in another state."}, "notes": ["The moments are spins alone, and a site's is that within a sphere whose radius is about 0.4 of its atom's shortest bond. That holds only a third to three quarters of a 4d or 5d ion's spin.", "The values with spin–orbit coupling rest on a further run, with no atom moved and the spins started along c. All the others leave it out.", "The magnetic orders were compared without spin–orbit coupling, which is strong on Os, and can change which is lowest."], "caution": "Some of these results are doubtful; see the notes after them.", "values": {"magnetic_order": "antiferromagnetic", "kind_of_order_is_decided_in_this_method": true, "net_moment_μB_per_formula_unit": 0.0, "site_moments_μB": {"Ni": [1.73, -1.73], "Os": [1.01, -1.01], "F": [0.05, -0.05]}, "with_spin_orbit": {"sizes_of_spin_moments_μB": {"Ni": 1.73, "Os": 0.94}}, "without_it_on_the_same_k_points": {"sizes_of_spin_moments_μB": {"Ni": 1.73, "Os": 1.01}}, "list_of_orders_from_another_structure_or_filling": [{"order": "the ground state's order (spins opposed in 2/3 of the Ni–Os pairs at 3.68 Å and 2/3 of the Ni–Ni pairs at 5.42 Å)", "energy_meV_per_magnetic_atom": -85}, {"order": "spins opposed in half of the Ni–Os pairs at 3.68 Å and 2/3 of the Ni–Ni pairs at 5.42 Å", "energy_meV_per_magnetic_atom": -81}, {"order": "spins opposed in 1/3 of the Ni–Os pairs at 3.68 Å and 2/3 of the Ni–Ni pairs at 5.42 Å", "energy_meV_per_magnetic_atom": -79}, {"order": "Ni opposed to Os (spins opposed in all of the Ni–Os pairs at 3.68 Å and none of the Ni–Ni pairs at 5.42 Å)", "energy_meV_per_magnetic_atom": -16.4}, {"order": "parallel spins", "energy_meV_per_magnetic_atom": 0}]}, "structure": {"cell": {"a": 4.963, "c": 13.821}, "sites": [["Ni", "3a", 0, 0, 0], ["Os", "3b", 0, 0, 0.5], ["F", "18f", 0.0073, 0.3584, 0.2496]], "relaxed_in": "r²SCAN+U (U = 2.4 eV on Ni)", "starting_structure": "a calculated one, made by putting other elements into a structure from the Materials Project or the Crystallography Open Database and relaxing it with the learned potential PET-OMat"}, "ground_state": {"method": "r²SCAN+U", "program": "dft", "energy_above_hull_meV_per_atom": 8}, "notes_on_the_results": {"notes": ["By their coarse meshes of k-points, the list's energies can be several meV off.", "Spins are opposed in 2/3 of the Ni–Os pairs at 3.68 Å and in 2/3 of the Ni–Ni pairs at 4.96 Å. The spins form alternating (110) layers, 2.5 Å apart.", "This is the lowest state found from 17 collinear starts. The list's distances and energies, per Ni or Os atom, are from rougher runs with fewer k-points, on the structure to which parallel spins first relaxed. With the two compared states relaxed and with the full k-points, this state lies 16.0 meV per Ni or Os atom below parallel spins. The list leaves out further states, from −78 up. In the list, the states at −16.4 and 0 are metals.", "The starting structure's symmetry leaves electrons in a partly filled degenerate level, which this order's lower symmetry splits. Parallel spins weren't found with the same distortion, so the small difference between the two may hold more than a coupling of the spins.", "In its magnetic order, a distortion strains the crystal by up to 0.9% and shifts atoms by up to 0.03 Å, which is averaged out in the structure that is given. Before that averaging, Os has 6 F (2 at 1.93, 2 at 1.95 and 2 at 1.97 Å); Ni has 6 F (2 at 1.98, 2 at 2.00 and 2 at 2.02 Å).", "The list is from before parallel spins gained 78 meV per Ni or Os atom, so its differences hold much of that gain, and aren't couplings of the spins.", "The crystal has moments on Os, which has no U, and in our tests on such compounds the gap in r²SCAN+U was typically a third of HSE06's."]}}